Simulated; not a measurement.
{"formula": "Cu2MgF6", "space_group": "Pnnm", "property": "Bader charges", "method": {"name": "r²SCAN+U (U = 3 eV on Cu), with Bader's analysis of the density", "program": "our DFT code", "known_error": "In our tests on over 100 crystals, our DFT code's and VASP's mean charges of an element differed by 0.01 e in the median, and by about 0.3 e at most, in perchlorates, where our DFT code's match a calculation with all the electrons."}, "notes": ["A Bader charge is not an oxidation state: in a salt it's usually smaller, and in an alloy it also counts how the atoms share the space.", "Our own script averages the atoms' charges, and gives any maximum of the density on a bond between two like atoms of a non-metal or metalloid to those atoms.", "The remaining notes are on the crystal's structure and ground state.", "In our tests on five chlorides and bromides, the gap in r²SCAN with a U was up to 1.5 eV too narrow. We have tested no fluoride, whose gap may be several eV too narrow.", "r²SCAN+U can choose the wrong magnetic order, or give one to a crystal that really has none."], "structure": {"cell": {"a": 4.575, "b": 5.538, "c": 8.388}, "sites": [["Cu", "4e", 0, 0, 0.1809], ["Mg", "2c", 0, 0.5, 0], ["F", "4g", 0.1873, 0.1678, 0], ["F", "8h", 0.25, 0.1418, 0.3338]], "relaxed_in": "r²SCAN+U (U = 3 eV on Cu)", "starting_structure": "a calculated one from the Alexandria database"}, "values": {"mean_charges_e": {"Cu": 1.45, "Mg": 1.79, "F": -0.78}, "mean_basin_volumes_Å3": {"Cu": 9.3, "Mg": 4.5, "F": 13.9}}, "ground_state": {"method": "r²SCAN+U", "program": "our DFT code", "energy_above_hull_meV_per_atom": 46, "magnetic_order": "antiferromagnetic"}, "run_times": {"this_property": ["Our DFT code, r²SCAN+U single point with Bader charges (18 atoms, 180 k-points, spin-polarised): 61 s on 16 vCPUs (AMD EPYC)."]}}